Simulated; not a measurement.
{"series": "Scattering at PdSi(010), under a thin layer or a sheet", "what_changes": "the layer", "about": "These values are gathered from the members' own records, and the series may have further members that aren't given here. A pair of members is compared in the methods that have both. The methods disagree on it if two put it in opposite orders, each by more than any stated margin, and it's otherwise too close to tell if one is within that margin. Signs are counted likewise. A percentage is null where the mean size is within the margin. Agreement between methods doesn't show that they're right.", "quantities": [{"quantity": "drift_lost", "methods_and_checks": ["Plane-wave PAW DFT in the DFT code gave the probabilities with which the face reflects each Bloch state at the Fermi level of a half-infinite crystal into each other one. Boltzmann's equation then gave what that costs a current along the face, with the crystal's own band velocities and one mean free path for all states. Nothing is fitted. Structures were relaxed in r²SCAN (with rVV10 under a sheet), in cells about 1 nm wide, but for steps and ordered layers. A learned potential first relaxed any defects and roughness, and annealed or melted any cover that was laid at random, which may have ordered. All methods share those structures. Faces and their endings were chosen by their geometry, and not by their energies. drift_lost is 0 for a face that keeps every electron's velocity along it, and 1 for a diffuse one, and it passes 1 where electrons are turned back. One minus it is the specularity that gives a thick film the same resistivity under Fuchs' boundary condition on this crystal's own Fermi surface. That isn't the one that the free-electron formula would fit, nor the share that keeps its wavevector. The added resistivity times the thickness is for one such face on a film that is much thicker than the mean free path, and doesn't depend on that path. Both are means over the current's directions in the face, unless one is named. A point defect's cross-section is the rise in drift_lost over the flat bare face's, times the area for each defect. The atoms are frozen. Left out are roughness on scales beyond the cell, any conduction by surface states or by a covering layer itself, collisions while an electron lingers at the face, and a thin film's own quantised bands. This method missed its lab check. The main method differed from 14 measured rises in resistivity of thin single-crystal films, of 6 elemental metals, by a factor of 1.8 on average (all too low), with a guessed roughness or cover and the other face diffuse. In the one magnet it was over fourfold too low. It differed from 12 measured effects of covering or roughening a face by a factor of 2.0 on average, and on differences between one metal's covers did hardly better than predicting none. Nearly all of those measurements are from one laboratory. No compound has a firm check. Earlier calculations of scattering at faces missed too. For adsorbates in eight small cells, a cutoff of 570 eV, a thicker slab and a denser self-consistent mesh each moved drift_lost by at most 1.5%, four times the summed k-points by at most 3% (but one bare face's by 7%), and a deeper and finer relaxation by at most 6%. Cells 1.5 times as wide moved it by at most 3% for four rough faces and by +13% for an oxidised one, and raised four lone adsorbates' cross-sections by 0 to 23%. A smearing of 0.2 eV can itself change a face's reflections. Quantum wave packets, in tight-binding models fitted to DFT, were run on wide unrelaxed films 4 to 10 nm thick, with a lifetime of 15 fs. Their rise over the bulk's resistivity was the following multiple of this model's for the same finite film: 1.07 to 1.4 for rough Cu(111) and Cu(100), 1.4 to 1.6 for rough Rh(111), 1.6 to 2.4 for rough Mo(100), 0.8 to 0.9 for flat Cu(111), 1.2 to 1.3 for flat Rh(111), and 1.6 to 1.9 for flat Mo(100). On flat Cu(100) they gave a rise of 2 to 4%, where this model gives under 0.5%."], "members": [{"member": "flat and bare", "r²SCAN": 0.448, "PBEsol": 0.438, "LAK": 0.487}, {"member": "a thin quenched layer of Al2O3", "r²SCAN": 0.853, "PBEsol": 0.855, "LAK": 0.86}, {"member": "a thin quenched layer of SiO2", "note": "Its two samples' drift_lost differs by 0.05.", "r²SCAN": 0.925, "PBEsol": 0.931, "LAK": 0.921}, {"member": "a thin quenched layer of TiN", "note": "So thin a layer of TiN can crystallise as it cools, and its scattering then hangs on how its count of atoms fits the cell. Sample 1 of the layer is at least partly crystalline: in its most ordered slice of 16 heavy atoms, the strongest Bragg peak off the normal is 0.81 of the way from that of random places to a lattice's. Sample 2 of the layer is at least partly crystalline: in its most ordered slice of 16 heavy atoms, the strongest Bragg peak off the normal is 0.86 of the way from that of random places to a lattice's. Its own record has a further doubt.", "r²SCAN": 0.904, "PBEsol": 0.909, "LAK": 0.902}], "agreement": {"margin": 0.02, "all methods": {"on_each_member's_sign": {"agree": 4, "disagree": 0}, "on_each_pair's_order": {"agree": 5, "disagree": 0, "too_close_to_tell": 1}}, "PBEsol against r²SCAN": {"on_each_member's_sign": {"agree": 4, "disagree": 0}, "on_each_pair's_order": {"agree": 6, "disagree": 0}, "mean_difference": 0.00075, "mean_absolute_difference_as_percent_of_the_mean_size": 0.7, "mean_absolute_difference_in_changes_between_members_as_percent_of_their_mean_size": 3.4}, "LAK against r²SCAN": {"on_each_member's_sign": {"agree": 4, "disagree": 0}, "on_each_pair's_order": {"agree": 5, "disagree": 0, "too_close_to_tell": 1}, "mean_difference": 0.01, "mean_absolute_difference_as_percent_of_the_mean_size": 1.7, "mean_absolute_difference_in_changes_between_members_as_percent_of_their_mean_size": 9.3}}}]}